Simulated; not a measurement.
{"formula": "BaSrGa2Ge2", "space_group": "P6_3/mmc", "property": "orbital make-up of the electronic states", "method": {"name": "r²SCAN, with Löwdin's projections of the states", "program": "our DFT code", "known_error": "In our tests on 61 crystals, our DFT code and VASP agreed within 0.05 eV on a centre and 1 point on a share nine times in ten, but another choice of orbitals often changes a share by 10 to 60% of itself, and typically moves a centre by 0.1 eV, or by 0.3 for an early metal's d and 0.7 for a metal's p."}, "notes": ["Our DFT code projects the states on free atoms' orbitals, made orthogonal by Löwdin's method, and our own script averages over energy, so counts and shares are approximate.", "A shell's centre is the mean energy of the middle 80% of its filled states, over all its element's atoms, and its marks are the means around their 10% and 90% points. Its count includes its share of the bonds, so a formally empty shell has one too.", "Energies are from the Fermi level, and states are counted down to −17 eV. A shell may have gaps between its marks, so its centre is a mean and needn't be a level. Weight in a distant band can pull a mark far out, and the centre too.", "Densities of states are of both spins, and are converged to about 5%, except beside narrow peaks and in dips. Those at the Fermi level are averaged over about 0.1 eV, so beside a steep edge they take in its tail.", "The rest of the states lies in shells that aren't named, such as most elements' outer s, or in no orbital, as between the atoms. Most metals' empty p shells aren't projected on, so their neighbours' counts and shares take in part of that weight.", "The empty d shells of Ba and Sr are projected on for the shares, and not for the counts.", "The d shells of Ba and Sr are wide enough to take in part of the neighbours' states, so their weight at the Fermi level can be too high.", "These states are calculated without spin–orbit coupling, which would split Ba 5p."], "structure": {"cell": {"a": 4.284, "c": 19.925}, "sites": [["Ba", "2b", 0, 0, 0.25], ["Sr", "2a", 0, 0, 0], ["Ga", "4f", "1/3", "2/3", 0.1341], ["Ge", "4f", "1/3", "2/3", 0.6082]], "relaxed_in": "r²SCAN", "starting_structure": "a calculated one from the Open Quantum Materials Database"}, "values": {"filled_shells": {"Ba 5p": {"electrons_per_atom": 5.9, "centre_eV": -13.77, "lower_mark_eV": -14.0, "upper_mark_eV": -13.0}, "Ga 4s": {"electrons_per_atom": 1.2, "centre_eV": -6.76, "lower_mark_eV": -10.1, "upper_mark_eV": -3.1}, "Ga 4p": {"electrons_per_atom": 2.5, "centre_eV": -3.11, "lower_mark_eV": -9.6, "upper_mark_eV": -0.6}, "Ge 4s": {"electrons_per_atom": 1.4, "centre_eV": -8.85, "lower_mark_eV": -10.3, "upper_mark_eV": -4.6}, "Ge 4p": {"electrons_per_atom": 3.3, "centre_eV": -2.76, "lower_mark_eV": -6.5, "upper_mark_eV": -1.1}}, "states_at_the_fermi_level_per_eV_per_atom": 0.39, "mean_states_per_eV_per_atom_in_ranges_from_the_fermi_level": {"−1.5 to 0 eV": 0.31, "−0.3 to 0 eV": 0.35, "0 to 0.3 eV": 0.4, "0 to 1.5 eV": 0.37}, "shares_at_the_fermi_level_percent": {"Ba 5d": 28, "Ga 4p": 22, "Ge 4p": 20, "Sr 4d": 19, "Ga 4s": 2, "Ge 4s": 1, "the rest": 7}, "states_at_the_fermi_level_per_eV_per_atom_of_its_element": {"Ba 5d": 0.65, "Sr 4d": 0.45, "Ga 4s": 0.027, "Ga 4p": 0.26, "Ge 4s": 0.011, "Ge 4p": 0.24}}, "ground_state": {"method": "r²SCAN", "program": "our DFT code", "energy_above_hull_meV_per_atom": 1, "magnetic_order": "none"}, "notes_on_the_results": {"notes": ["Within 1.5 eV of the Fermi level the density of states, per eV and atom and averaged over about 0.1 eV, is highest (0.49) at the lower end of that range. Within 1.5 eV of the Fermi level it is lowest (0.21) at −1.20 eV."]}, "run_times": {"this_property": ["Our DFT code, r²SCAN single point with density of states, 2 runs (12 atoms, 300 k-points, 1,296-point k-mesh for the density of states): 26 to 27 s each on 16 vCPUs (AMD EPYC).", "Of these, the runs added for the analysis of the shells (methods run: r²SCAN) used 7.2 vCPU-minutes.", "Of these, the runs added for the analysis of the Fermi level (methods run: r²SCAN) used 6.9 vCPU-minutes.", "A calculation may also rest on runs that weren't added for it."]}}